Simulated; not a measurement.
{"formula": "ErAcNpO6", "space_group": "P-31c", "property": "effective masses", "method": {"name": "r²SCAN without spin–orbit coupling or phonons, as the bare bands' conductivity masses, averaged over each edge's carriers at 300 K", "program": "Our DFT code and BoltzTraP2 26.3.1"}, "notes": ["A carrier's mass is the harmonic mean over directions.", "The distance to the next band is the least at one k-point, among the states within 0.1 eV of the edge.", "A density-of-states mass is that of one band with both spins which would hold as many carriers.", "Real 4f levels, which are left out, can lie within the gap, and then take the place of a band edge.", "The moments are held in their order, which a real crystal may have lost at 300 K. Another order, even of nearly the same energy, can halve or double a heavy mass.", "Values are capped at 50 mₑ. A heavier mass is only rough, and the interpolation's noise can make it far too light.", "In reality an actinide's 5f bands are much changed by spin–orbit coupling and by correlation, which are left out, so the figures for any edge that is made of them are only a rough guide.", "The remaining notes are on the crystal's structure and ground state.", "Er is calculated as trivalent, with its 4f electrons held in the core, so their moment and levels are left out. Its PAW file is pslibrary's, regenerated with an added f projector that was set by agreement with VASP.", "A partly filled 5f shell has several states in r²SCAN, and a calculation can end in one that is up to 0.1 eV per atom above the lowest, with another gap and another ranking of the magnetic orders.", "The ground state's moments on neptunium are the spins alone, without the orbital moments that spin–orbit coupling brings. The real moments on neptunium, and their order, may be quite different, or they may vanish.", "r²SCAN puts the filled 5f levels of neptunium too high and the empty ones too low, so the real gap may be much wider than r²SCAN's, as it was by 1.5 to 2 eV in our tests of three dioxides.", "With spin–orbit coupling a gap in r²SCAN is usually too narrow, so it needn't be nearer the real one than the gap without.", "The ground state's values with spin–orbit coupling are our DFT code's without it, plus the changes that VASP finds in r²SCAN, since our DFT code can't add it with our PAW files that hold 4f electrons in the core.", "r²SCAN can choose the wrong magnetic order, or give one to a crystal that really has none."], "caution": "Some of these results are doubtful; see the notes after them.", "values": {"electron_mass_mₑ": 32, "electron_masses_by_direction_mₑ": {"in the ab plane": 28, "along c": 47}, "electron_density_of_states_mass_mₑ": 20, "effective_density_of_conduction_states_at_300_K_per_cm3": 2.2e+21, "conduction_bottom_at": "M", "distance_to_the_next_conduction_band_of_its_spin_eV": 0.0, "distance_to_the_conduction_bottom_of_the_other_spin_eV": 0.08, "hole_mass_mₑ": "over 50", "hole_masses_by_direction_mₑ": {"in the ab plane": "over 50", "along c": "over 50"}, "hole_density_of_states_mass_mₑ": 21, "effective_density_of_valence_states_at_300_K_per_cm3": 2.5e+21, "valence_top_at": "Γ", "distance_to_the_next_valence_band_of_its_spin_eV": 0.0, "distance_to_the_valence_top_of_the_other_spin_eV": 0.7}, "structure": {"cell": {"a": 5.758, "c": 10.312}, "sites": [["Er", "2c", "1/3", "2/3", 0.25], ["Ac", "2b", 0, 0, 0], ["Np", "2d", "2/3", "1/3", 0.25], ["O", "12i", 0.0214, 0.3736, 0.6422]], "relaxed_in": "r²SCAN", "starting_structure": "a calculated one from the Alexandria database"}, "ground_state": {"method": "r²SCAN", "program": "our DFT code", "energy_above_hull_meV_per_atom": 0, "magnetic_order_without_4f_moments": "ferromagnetic", "kind_of_order_is_decided_in_this_method": false}, "notes_on_the_results": {"notes": ["Holes, whose edge lies at Γ: 290 mₑ in the ab plane and 67 along c, with a harmonic mean of 140. Their density-of-states mass, that of one band with both spins which would hold as many carriers as all their valleys do, is 21.3 mₑ. At the edge's own wavevector, the next band of its spin lies 0.07 eV lower. Among the states within 0.1 eV of the edge, that vertical distance falls to zero. The other spin's edge lies about 0.70 eV lower.", "The gap of these bands, 2.19 eV, is well under HSE06's, 3.94, so their edges may be other states than the real ones, or have other shapes.", "A check of the slopes at some points suggests that the interpolation makes the electrons about 13% too heavy.", "The remaining notes are on the crystal's structure and ground state.", "The magnetic order is undecided, since the lowest states are too close to rank with confidence.", "The ground state's band edges weren't searched for again with spin–orbit coupling, so its gap with that may be too wide."], "on_the_method": {"known_error": "We have no test on magnets or on bands as narrow as its electrons' and holes', whose masses depend strongly on the functional, and whose real carriers often hop as small polarons."}}, "run_times": {"this_property": ["Our DFT code, r²SCAN single point with band energies, 4 runs (18 atoms, 196 k-points, spin-polarised): from 30 s (bands at 28 k-points) to 2.5 min (bands at 320 k-points) on 16 vCPUs, summing to 4.5 min.", "BoltzTraP2, band interpolation and Boltzmann transport (18 atoms, 18 bands, 78 irreducible k-points): 6 s on 4 vCPUs (Intel Xeon).", "Together these used 73 vCPU-minutes."]}}